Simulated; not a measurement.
{"formula": "C23H22O5", "space_group": "P1", "property": "band gap", "method": {"name": "HSE06, without phonons or spin–orbit coupling, but for the values that name the coupling", "program": "dft", "known_error": ""}, "notes": ["Coordinates of k are in the reciprocal axes of the conventional cell."], "values": {"band_gap_eV": 3.42, "gap_type": "direct", "valence_top_at": "zone-boundary point k = (0, 0, 0.5)", "conduction_bottom_at": "zone-boundary point k = (0, 0, 0.5)", "least_direct_gap_eV": 3.42, "band_gap_with_spin_orbit_eV": 3.42}, "structure": {"cell": {"a": 7.644, "b": 8.093, "c": 7.914, "alpha": 70.4, "beta": 78.35, "gamma": 74.2}, "sites": [["C", "1a", 0, 0, 0], ["C", "1a", -0.0049, 0.0678, 0.5513], ["C", "1a", 0.0286, 0.3684, 0.387], ["C", "1a", 0.046, 0.6742, 0.2863], ["C", "1a", 0.091, 0.1987, 0.5094], ["C", "1a", 0.1258, 0.6387, 0.9749], ["C", "1a", 0.1867, 0.7899, 0.2411], ["C", "1a", 0.1947, 0.9029, 0.0395], ["C", "1a", 0.2581, 0.7639, 0.9319], ["C", "1a", 0.334, 0.0187, -0.0057], ["C", "1a", 0.5188, 0.4382, 0.7198], ["C", "1a", 0.5217, 0.1491, 0.3185], ["C", "1a", 0.5805, 0.9854, 0.4488], ["C", "1a", 0.6122, 0.287, 0.269], ["C", "1a", 0.7008, 0.4265, 0.7742], ["C", "1a", 0.7345, 0.9612, 0.5268], ["C", "1a", 0.7715, 0.2667, 0.3452], ["C", "1a", 0.8255, 0.5797, 0.1647], ["C", "1a", 0.8333, 0.0982, 0.4742], ["C", "1a", 0.8728, 0.4055, 0.3009], ["C", "1a", 0.8839, 0.8906, 0.0385], ["C", "1a", 0.9372, 0.1956, 0.9193], ["C", "1a", 0.9628, 0.6967, 0.1169], ["H", "1a", 0.0304, 0.5373, 0.8317], ["H", "1a", 0.0383, 0.9372, 0.6468], ["H", "1a", 0.1526, 0.8782, 0.3268], ["H", "1a", 0.1928, 0.4989, 0.0383], ["H", "1a", 0.2124, 0.1793, 0.5707], ["H", "1a", 0.2688, 0.834, 0.7871], ["H", "1a", 0.2913, 0.12, 0.0654], ["H", "1a", 0.3218, 0.7024, 0.2663], ["H", "1a", 0.3528, 0.0892, 0.85], ["H", "1a", 0.3952, 0.6872, 0.9633], ["H", "1a", 0.4003, 0.1692, 0.2571], ["H", "1a", 0.4653, 0.932, 0.0331], ["H", "1a", 0.4242, 0.3888, 0.8379], ["H", "1a", 0.4565, 0.5775, 0.6524], ["H", "1a", 0.5044, 0.8804, 0.4876], ["H", "1a", 0.5348, 0.3592, 0.6276], ["H", "1a", 0.5604, 0.413, 0.1721], ["H", "1a", 0.6888, 0.5029, 0.8681], ["H", "1a", 0.7426, 0.9365, 0.0126], ["H", "1a", 0.7835, 0.8381, 0.6307], ["H", "1a", 0.7987, 0.473, 0.6573], ["H", "1a", 0.935, 0.7096, 0.3883], ["O", "1a", 0.0237, 0.3077, 0.9038], ["O", "1a", 0.062, 0.6512, 0.815], ["O", "1a", 0.1316, 0.4879, 0.3628], ["O", "1a", 0.6889, 0.6322, 0.0856], ["O", "1a", 0.7735, 0.2385, 0.8618]], "relaxed_in": "r²SCAN+rVV10", "starting_structure": "a measured one from the Crystallography Open Database"}, "ground_state": {"method": "r²SCAN+rVV10", "program": "dft", "energy_above_hull_meV_per_atom": 186, "band_gap_eV": 2.72, "magnetic_order": "none"}, "notes_on_the_results": {"notes": ["Spin–orbit coupling doesn't change the gap in r²SCAN on this structure, and so is taken not to change HSE06's.", "The remaining notes are on the crystal's structure and ground state.", "Its volume ends 8% smaller and its cell's c ends 6% shorter than in the measured structure from which it began. The calculation leaves out thermal and zero-point expansion."]}, "run_times": {"this_property": ["HSE06 single point with band energies (50 atoms, 3×3×3 k-mesh, bands at 7 k-points): 28 s on 32 vCPUs (AMD EPYC).", "r²SCAN single point, 2 runs (50 atoms): 10 s (3×3×3 k-mesh) and 27 s (96 k-points) on 16 vCPUs (AMD EPYC).", "r²SCAN single point with band energies, 2 runs (50 atoms, 3×3×3 k-mesh): 14 s (bands at 7 k-points) and 31 s (bands at 104 k-points) on 16 vCPUs (AMD EPYC).", "r²SCAN+SOC single point with band energies (50 atoms, 3×3×3 k-mesh, with a search for the band edges over many further k-points): 87 s on 16 vCPUs (Intel Xeon).", "Together these used 60 vCPU-minutes.", "Of these, the runs added for a study of the band edges with spin–orbit coupling (methods run: r²SCAN, r²SCAN+SOC) used 45 vCPU-minutes.", "A calculation may also rest on runs that weren't added for it."]}}